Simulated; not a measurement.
{"formula": "Y2ScCu", "space_group": "Pnma", "property": "orbital make-up of the electronic states", "method": {"name": "r²SCAN, with Löwdin's projections of the states", "program": "our DFT code", "known_error": "In our tests on 61 crystals, our DFT code and VASP agreed within 0.05 eV on a centre and 1 point on a share nine times in ten, but another choice of orbitals often changes a share by 10 to 60% of itself, and typically moves a centre by 0.1 eV, or by 0.3 for an early metal's d and 0.7 for a metal's p."}, "notes": ["Our DFT code projects the states on free atoms' orbitals, made orthogonal by Löwdin's method, and our own script averages over energy, so counts and shares are approximate.", "A shell's centre is the mean energy of the middle 80% of its filled states, over all its element's atoms, and its marks are the means around their 10% and 90% points. Its count includes its share of the bonds, so a formally empty shell has one too.", "Energies are from the Fermi level, and states are counted down to −12 eV, or −17 for Y 4d and Sc 3d. A shell may have gaps between its marks, so its centre is a mean and needn't be a level. Weight in a distant band can pull a mark far out, and the centre too.", "Densities of states are of both spins, and are converged to about 5%, except beside narrow peaks and in dips. Those at the Fermi level are averaged over about 0.1 eV, so beside a steep edge they take in its tail.", "The rest of the states lies in shells that aren't named, such as most elements' outer s, or in no orbital, as between the atoms. Most metals' empty p shells aren't projected on, so their neighbours' counts and shares take in part of that weight.", "The d shells of Y and Sc are wide enough to take in part of the neighbours' states, so their weight in the filled states and at the Fermi level can be too high."], "structure": {"cell": {"a": 6.697, "b": 9.355, "c": 6.423}, "sites": [["Y", "8d", 0.2021, 0.0607, 0.1968], ["Sc", "4c", 0.0285, 0.25, 0.6282], ["Cu", "4c", 0.4194, 0.25, 0.4831]], "relaxed_in": "r²SCAN", "starting_structure": "a calculated one from the Alexandria database"}, "values": {"filled_shells": {"Y 4d": {"electrons_per_atom": 2.2, "centre_eV": -1.26, "lower_mark_eV": -3.4, "upper_mark_eV": -0.2}, "Sc 3d": {"electrons_per_atom": 1.7, "centre_eV": -1.01, "lower_mark_eV": -3.1, "upper_mark_eV": -0.2}, "Cu 3d": {"electrons_per_atom": 9.6, "centre_eV": -3.39, "lower_mark_eV": -3.5, "upper_mark_eV": -3.2}}, "states_at_the_fermi_level_per_eV_per_atom": 0.44, "mean_states_per_eV_per_atom_in_ranges_from_the_fermi_level": {"−1.5 to 0 eV": 0.88, "−0.3 to 0 eV": 1.03, "0 to 0.3 eV": 0.52, "0 to 1.5 eV": 1.29}, "shares_at_the_fermi_level_percent": {"Y 4d": 44, "Sc 3d": 30, "Cu 3d": 3, "the rest": 23}, "states_at_the_fermi_level_per_eV_per_atom_of_its_element": {"Y 4d": 0.39, "Sc 3d": 0.53, "Cu 3d": 0.046}}, "ground_state": {"method": "r²SCAN", "program": "our DFT code", "energy_above_hull_meV_per_atom": 45, "magnetic_order": "none"}, "notes_on_the_results": {"notes": ["Within 1.5 eV of the Fermi level the density of states, per eV and atom and averaged over about 0.1 eV, is highest (2.04) at +1.05 eV. Within 1.5 eV of the Fermi level it is lowest (0.38) at +0.05 eV."]}, "run_times": {"this_property": ["Our DFT code, r²SCAN single point with density of states (16 atoms, 144 k-points, 700-point k-mesh for the density of states): 68 s on 16 vCPUs (Intel Xeon)."]}}